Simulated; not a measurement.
{"formula": "C17H15IO2S", "space_group": "P-1", "property": "spin–orbit splittings at the band edges", "method": {"name": "r²SCAN with spin–orbit coupling", "program": "dft", "known_error": "In our tests on 11 semiconductors with no atom heavier than tellurium, r²SCAN's split-off energies were typically 5% under the measured ones (in Carrier and Wei, arXiv:cond-mat/0403409), while its gaps are usually too narrow, and its spin splittings have had only one test against measurement (Sakano et al., arXiv:1205.3005)."}, "notes": ["The bands, and so the gap, were made self-consistent with spin–orbit coupling, with no atom moved.", "The crystal has an inversion, which with time reversal keeps every level twofold, so no band's spins are split.", "Coordinates of k are in the reciprocal axes of the conventional cell.", "The remaining notes are on the crystal's structure and ground state.", "In a crystal of molecules, the gap in r²SCAN+rVV10 was typically 35 to 45% narrower than by G₀W₀ in our tests."], "structure": {"cell": {"a": 7.377, "b": 9.542, "c": 11.332, "alpha": 75.72, "beta": 82.77, "gamma": 72.08}, "sites": [["C", "2i", -0.0095, 0.4066, 0.3851], ["C", "2i", 0.0048, 0.3112, 0.1925], ["C", "2i", 0.0448, 0.2852, 0.3145], ["C", "2i", 0.0591, 0.1939, 0.1303], ["C", "2i", 0.1394, 0.1373, 0.3666], ["C", "2i", 0.1532, 0.0461, 0.1842], ["C", "2i", 0.193, 0.0179, 0.3067], ["C", "2i", 0.2825, 0.8874, 0.3969], ["C", "2i", 0.2811, 0.9352, 0.5023], ["C", "2i", 0.3037, 0.9442, 0.715], ["C", "2i", 0.3534, 0.8635, 0.6218], ["C", "2i", 0.3754, 0.8791, 0.829], ["C", "2i", 0.4315, 0.3368, 0.0195], ["C", "2i", 0.4357, 0.2895, 0.7192], ["C", "2i", 0.4564, 0.3491, 0.2367], ["C", "2i", 0.4763, 0.7161, 0.6478], ["C", "2i", 0.4951, 0.7313, 0.8559], ["H", "2i", -0.0213, 0.4904, 0.6683], ["H", "2i", 0.0675, 0.575, 0.8543], ["H", "2i", 0.162, 0.566, 0.5882], ["H", "2i", 0.067, 0.37, 0.4687], ["H", "2i", 0.1895, 0.9564, 0.1352], ["H", "2i", 0.2064, 0.0573, 0.6977], ["H", "2i", 0.3356, 0.9439, 0.8995], ["H", "2i", 0.3118, 0.4385, 0.0186], ["H", "2i", 0.3318, 0.2794, 0.6635], ["H", "2i", 0.3592, 0.4626, 0.2197], ["H", "2i", 0.3845, 0.2564, 0.9864], ["H", "2i", 0.3822, 0.3941, 0.7515], ["H", "2i", 0.4559, 0.6333, 0.0452], ["H", "2i", 0.4699, 0.1919, 0.7951], ["H", "2i", 0.477, 0.3475, 0.4232], ["O", "2i", 0.1941, 0.0876, 0.4841], ["O", "2i", 0.209, 0.6931, 0.2959], ["S", "2i", 0.351, 0.701, 0.3759], ["I", "2i", 0.0129, 0.7575, 0.0526]], "relaxed_in": "r²SCAN+rVV10", "starting_structure": "a measured one from the Crystallography Open Database"}, "values": {"r²SCAN_gap_without_the_coupling_eV": 2.85, "r²SCAN_gap_with_the_coupling_eV": 2.84, "valence_top_at": "near k = (0.5, 0.38, 0.58)", "conduction_bottom_at": "zone-boundary point k = (0, 0.5, 0)", "valence_spin_splitting_meV": 0, "valence_spin_splitting_coefficient_α_eV_Å": 0, "conduction_spin_splitting_meV": 0, "conduction_spin_splitting_coefficient_α_eV_Å": 0}, "ground_state": {"method": "r²SCAN+rVV10", "program": "dft", "energy_above_hull_meV_per_atom": 198, "magnetic_order": "none"}, "notes_on_the_results": {"notes": ["Without the coupling, neither edge is a threefold level that lies clear of the other bands, so no split-off energy is given.", "The remaining notes are on the crystal's structure and ground state.", "Its volume ends 5% smaller than in the measured structure from which it began. The calculation leaves out thermal and zero-point expansion."]}, "run_times": {"this_property": ["r²SCAN single point, 2 runs (72 atoms): 6 s (18 k-points) and 48 s (60 k-points) on 16 vCPUs.", "r²SCAN single point with band energies, 3 runs (72 atoms, 18 k-points): from 11 s (bands at 31 k-points) to 54 s (bands at 65 k-points) on 16 vCPUs, summing to 1.7 min.", "r²SCAN+SOC single point with band energies (72 atoms, 18 k-points, with a search for the band edges over many further k-points): 25 s on 16 vCPUs (AMD EPYC).", "Together these used 49 vCPU-minutes."]}}